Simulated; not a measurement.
{"formula": "SrAlO(BO3)", "space_group": "Pccn", "property": "band gap under pressure", "method": {"name": "r²SCAN, from cells of slightly less and more volume with the shape and atoms relaxed, at 0 K", "program": "dft", "known_error": "In our tests of r²SCAN on nine mostly stiff crystals without moments, the gap's dE/d ln V was on average 1.0 eV from the measured one and its dE/dP 7 meV per GPa, though a soft crystal's error per GPa can be many times that."}, "notes": ["The remaining notes are on the crystal's structure and ground state.", "The gap in r²SCAN is typically 20 to 30% too narrow, by our tests."], "caution": "The crystal's structure or ground state is in some doubt; see the notes after the results.", "values": {"gap_slope_with_pressure_meV_per_GPa": 59.9, "gap_slope_with_log_volume_eV": -4.24, "least_direct_gap_slope_with_log_volume_eV": -4.33, "hydrostatic_bulk_modulus_GPa": 70.8}, "structure": {"cell": {"a": 8.894, "b": 14.256, "c": 5.799}, "sites": [["Sr", "8e", 0.081, 0.1508, 0.2102], ["Al", "8e", 0.2091, 0.5712, 0.6282], ["B", "8e", 0.0977, 0.0873, 0.7136], ["O", "8e", 0.0262, 0.5384, 0.7188], ["O", "8e", 0.1164, 0.1801, 0.7629], ["O", "8e", 0.1965, 0.6244, 0.3571], ["O", "8e", 0.2093, 0.0429, 0.5856]], "relaxed_in": "r²SCAN", "starting_structure": "a calculated one from the Materials Project"}, "ground_state": {"method": "r²SCAN", "program": "dft", "energy_above_hull_meV_per_atom": 70, "band_gap_eV": 4.96, "magnetic_order": "none"}, "notes_on_the_results": {"notes": ["With 2% less and more volume (steps of 0.02 in ln V), and the shape and atoms relaxed, the pressure changes by +1.48 and −1.35 GPa, which is a bulk modulus of 70.8 GPa. Each 1% of volume changes a by 0.19%, b by 0.44% and c by 0.37%.", "The r²SCAN gap changes by +84 meV when squeezed and by −86 meV when stretched, so dE/d ln V is −4.24 eV and dE/dP is 59.9 meV per GPa.", "The least direct gap changes by +85 meV when squeezed and by −88 meV when stretched, so its dE/d ln V is −4.33 eV and its dE/dP is 61.2 meV per GPa.", "The remaining notes are on the crystal's structure and ground state.", "The crystal's relaxation moved far from the starting structure.", "Another structure of this formula, one from OQMD in space group Pccn too but with its atoms arranged differently, lies 69 meV per atom below the crystal."]}, "run_times": {"this_property": ["r²SCAN relaxation in a fixed cell, 6 runs (56 atoms, 60 k-points): from 50 s (4 steps) to 80 s (6 steps) on 16 vCPUs (AMD EPYC), summing to 6.5 min.", "r²SCAN single point with band energies, 3 runs (56 atoms, 12 k-points): from 22 s (bands at 36 k-points) to 37 s (bands at 37 k-points) on 16 vCPUs (AMD EPYC), summing to 89 s.", "Together these used 2.1 vCPU-hours."]}}